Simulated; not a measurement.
{"formula": "Ba4P2O", "space_group": "I4/mmm", "property": "spin–orbit splittings at the band edges", "method": {"name": "r²SCAN with spin–orbit coupling", "program": "dft", "known_error": "In our tests on 11 semiconductors with no atom heavier than tellurium, r²SCAN's split-off energies were typically 5% under the measured ones (in Carrier and Wei, arXiv:cond-mat/0403409), while its gaps are usually too narrow, and its spin splittings have had only one test against measurement (Sakano et al., arXiv:1205.3005)."}, "notes": ["The bands, and so the gap, were made self-consistent with spin–orbit coupling, with no atom moved.", "The crystal has an inversion, which with time reversal keeps every level twofold, so no band's spins are split.", "Coordinates of k are in the reciprocal axes of the conventional cell."], "caution": "The crystal's structure or ground state is in some doubt; see the notes after the results.", "values": {"r²SCAN_gap_without_the_coupling_eV": 0.96, "r²SCAN_gap_with_the_coupling_eV": 0.94, "valence_top_at": "zone-boundary point k = (0, 0, 1)", "conduction_bottom_at": "zone-boundary point k = (0, 0, 1)", "valence_spin_splitting_meV": 0, "valence_spin_splitting_coefficient_α_eV_Å": 0, "conduction_spin_splitting_meV": 0, "conduction_spin_splitting_coefficient_α_eV_Å": 0}, "structure": {"cell": {"a": 5.099, "c": 16.866}, "sites": [["Ba", "4c", 0, 0.5, 0], ["Ba", "4e", 0, 0, 0.1768], ["P", "4e", 0, 0, 0.3647], ["O", "2a", 0, 0, 0]], "relaxed_in": "r²SCAN+rVV10", "starting_structure": "a calculated one from the Alexandria database"}, "ground_state": {"method": "r²SCAN+rVV10", "program": "dft", "energy_above_hull_meV_per_atom": 12, "magnetic_order": "none"}, "notes_on_the_results": {"notes": ["Without the coupling, neither edge is a threefold level that lies clear of the other bands, so no split-off energy is given.", "The remaining notes are on the crystal's structure and ground state.", "The crystal lies 12 meV per atom above another structure of this formula, one from the Materials Project in space group Cmce.", "At its size, the gap in r²SCAN+rVV10 is typically 20 to 40% too narrow, by our tests, and can be under half the real one."]}, "run_times": {"this_property": ["r²SCAN single point, 2 runs (7 atoms): 6 s (75 k-points) and 8 s (200 k-points) on 4 vCPUs (AMD EPYC).", "r²SCAN single point with band energies, 2 runs (7 atoms, 100 k-points): 7 s (bands at 3 k-points) and 13 s (bands at 60 k-points) on 4 vCPUs (AMD EPYC).", "r²SCAN+SOC single point with band energies (7 atoms, 64 k-points, with a search for the band edges over many further k-points): 8 s on 16 vCPUs (AMD EPYC).", "Together these used 4.4 vCPU-minutes."]}}